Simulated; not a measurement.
{"formula": "AgCrHfS4", "space_group": "Imma", "property": "orbital make-up of the electronic states", "method": {"name": "r²SCAN, with Löwdin's projections of the states", "program": "our DFT code", "known_error": "In our tests on 61 crystals, our DFT code and VASP agreed within 0.05 eV on a centre and 1 point on a share nine times in ten, but another choice of orbitals often changes a share by 10 to 60% of itself, and typically moves a centre by 0.1 eV, or by 0.3 for an early metal's d and 0.7 for a metal's p."}, "notes": ["Our DFT code projects the states on free atoms' orbitals, made orthogonal by Löwdin's method, and our own script averages over energy, so counts and shares are approximate.", "A shell's centre is the mean energy of the middle 80% of its filled states, over all its element's atoms, and its marks are the means around their 10% and 90% points. Its count includes its share of the bonds, so a formally empty shell has one too.", "The shares of the highest filled and the lowest empty state are means over any states that are degenerate with them. Those within 0.3 eV can differ, since a flatter band nearby can outweigh that state.", "The rest of the states lies in shells that aren't named, such as most elements' outer s, or in no orbital, as between the atoms. Most metals' empty p shells aren't projected on, so their neighbours' counts and shares take in part of that weight.", "These states are calculated without spin–orbit coupling, which would split Hf 5d.", "The remaining notes are on the crystal's structure and ground state.", "r²SCAN can choose the wrong magnetic order, or give one to a crystal that really has none."], "caution": "The crystal's structure or ground state is in some doubt; see the notes after the results.", "values": {"filled_shells": {"Ag 4d": {"electrons_per_atom": 9.8, "centre_eV": -3.33, "lower_mark_eV": -4.8, "upper_mark_eV": -1.4}, "Cr 3d": {"electrons_per_atom": 4.7, "centre_eV": -2.3, "lower_mark_eV": -5.2, "upper_mark_eV": -0.9}, "Hf 5d": {"electrons_per_atom": 2.5, "centre_eV": null, "lower_mark_eV": null, "upper_mark_eV": -1.5}, "S 3p": {"electrons_per_atom": 4.7, "centre_eV": -3.17, "lower_mark_eV": -5.1, "upper_mark_eV": -1.0}}, "shares_within_0.3_eV_of_the_valence_band_top_percent": {"S 3p": 73, "Ag 4d": 17, "Cr 3d": 5, "Hf 5d": 2, "the rest": 3}, "shares_within_0.3_eV_of_the_conduction_band_bottom_percent": {"Hf 5d": 48, "Cr 3d": 30, "S 3p": 13, "Ag 4d": 1, "the rest": 8}, "shares_of_the_highest_filled_state_percent": {"S 3p": 79, "Ag 4d": 19, "the rest": 2}, "shares_of_the_lowest_empty_state_percent": {"Hf 5d": 56, "Cr 3d": 20, "S 3p": 9, "Ag 4d": 1, "the rest": 14}}, "structure": {"cell": {"a": 7.363, "b": 7.47, "c": 10.381}, "sites": [["Ag", "4e", 0, 0.25, 0.6371], ["Cr", "4c", 0.25, 0.25, 0.25], ["Hf", "4a", 0, 0, 0], ["S", "8h", 0, 0.0348, 0.2436], ["S", "8i", 0.2352, 0.25, 0.0132]], "relaxed_in": "r²SCAN", "starting_structure": "a calculated one from the Materials Project"}, "ground_state": {"method": "r²SCAN", "program": "our DFT code", "energy_above_hull_meV_per_atom": 3, "magnetic_order": "antiferromagnetic"}, "notes_on_the_results": {"notes": ["Part of Hf 5d lies far down, among the s bands, which pull its lower mark down to −12.3 eV, and can pull its centre too, which comes out at −4.38 eV, so neither is given as a value.", "Energies are from the valence-band top, and states are counted down to −12 eV, or −17 for Cr 3d, Hf 5d and S 3p. A shell may have gaps between its marks, so its centre is a mean and needn't be a level. Weight in a distant band can pull a mark far out, and the centre too.", "The remaining notes are on the crystal's structure and ground state.", "Learned potentials relaxed some other structures of this formula and put them higher, and DFT didn't calculate them, so one may still be lower.", "Without a U, the gap in r²SCAN of a compound with moments on an open d shell can be several times too narrow."]}, "run_times": {"this_property": ["Our DFT code, r²SCAN single point with density of states (28 atoms, 48 k-points, 384-point k-mesh for the density of states, spin-polarised): 2.2 min on 16 vCPUs (AMD EPYC)."]}}